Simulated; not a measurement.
{"formula": "Ba5SiSb2", "space_group": "Pnma", "property": "band gap under pressure", "method": {"name": "r²SCAN+rVV10, from cells of slightly less and more volume with the shape and atoms relaxed, at 0 K", "program": "dft", "known_error": "In our tests of r²SCAN on nine mostly stiff crystals without moments, the gap's dE/d ln V was on average 1.0 eV from the measured one and its dE/dP 7 meV per GPa, though a soft crystal's error per GPa can be many times that."}, "notes": ["The slopes leave out spin–orbit coupling, which can change them.", "The remaining notes are on the crystal's structure and ground state.", "Without spin–orbit coupling, a narrow gap in r²SCAN+rVV10 of a compound of Sb, Te, Hg or Tl can be too wide as well as too narrow."], "caution": "Some of these results are doubtful; see the notes after them.", "values": {"gap_slope_with_pressure_meV_per_GPa": -13.1, "gap_slope_with_log_volume_eV": 0.34, "least_direct_gap_slope_with_log_volume_eV": 0.06, "hydrostatic_bulk_modulus_GPa": 25.9}, "structure": {"cell": {"a": 14.007, "b": 10.414, "c": 8.885}, "sites": [["Ba", "4c", -0.0003, 0.25, 0.0568], ["Ba", "4c", 0.2011, 0.25, 0.6501], ["Ba", "4c", 0.2835, 0.25, 0.1716], ["Ba", "8d", 0.0756, 0.5263, 0.3179], ["Si", "4c", 0.0116, 0.25, 0.4403], ["Sb", "8d", 0.1685, 0.0057, 0.9382]], "relaxed_in": "r²SCAN+rVV10", "starting_structure": "a guess, made by putting other elements into another crystal's structure, and relaxing or resizing it with learned potentials"}, "ground_state": {"method": "r²SCAN+rVV10", "program": "dft", "energy_above_hull_meV_per_atom": 0, "band_gap_eV": 0.71, "band_gap_with_spin_orbit_eV": 0.71, "magnetic_order": "none"}, "notes_on_the_results": {"notes": ["With 2% less and more volume (steps of 0.02 in ln V), and the shape and atoms relaxed, the pressure changes by +0.54 and −0.49 GPa, which is a bulk modulus of 25.9 GPa. Each 1% of volume changes a by 0.48%, b by 0.15% and c by 0.37%.", "The r²SCAN+rVV10 gap changes by −8 meV when squeezed and by +5 meV when stretched, so dE/d ln V is 0.34 eV and dE/dP is −13.1 meV per GPa.", "The least direct gap changes by −2 meV when squeezed and by 0 meV when stretched, so its dE/d ln V is 0.06 eV and its dE/dP is −2.4 meV per GPa. The two sides differ, so that slope is rough.", "A slope of under 1 eV in the volume is within the method's error, so even its sign is unsure."]}, "run_times": {"this_property": ["r²SCAN+rVV10 relaxation in a fixed cell, 6 runs (32 atoms, 36 k-points): from 29 s (1 step) to 74 s (3 steps) on 16 vCPUs (Intel Xeon), summing to 5.7 min.", "r²SCAN+rVV10 single point with band energies, 3 runs (32 atoms, 24 k-points): from 28 s (bands at 23 k-points) to 62 s (bands at 35 k-points) on 16 vCPUs (Intel Xeon), summing to 2.1 min.", "Together these used 2.1 vCPU-hours."]}}